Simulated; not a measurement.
{"formula": "RbCu2MnCl8", "space_group": "P-1", "property": "relaxed structure and formation energy", "method": {"name": "r²SCAN+U+rVV10 (U = 3 eV on Cu and 1.7 eV on Mn)", "program": "dft", "known_error": "On oxides, oxysalts and halides of mono- and divalent Cu in our tests, each left out of the fit of its elements' energies, it missed measured formation enthalpies by 0.02 eV per atom on average. Its competing phases and elements may have used any of our builds. Put on one zero, their energies agreed within 0.13 meV per atom in nine of ten, but about one magnetic run in fifty ended in another state."}, "notes": ["A learned potential took the relaxation's first steps, and DFT finished it. No distortion of lower symmetry was looked for, except any that an order of spins or orbitals brings, so the crystal may be unstable against one.", "The hull is built from a list of measured and predicted phases of these elements, in the same method. Most of those were relaxed by a learned potential and then loosely by DFT, which in a few left the potential's cell as it was.", "The energies of the metals with a U, and of O₂, F₂ and Cl₂, each have a shift that is fitted to measured formation enthalpies.", "A label such as Cl1 counts that element's sites, in the structure's order.", "The formation energy is relative to bcc Rb, Cu's fitted energy, Mn's fitted energy and Cl₂'s fitted energy.", "Our list of phases has no other structure of this formula, so none was compared.", "Its gap is called direct or indirect in the zone of the magnetic cell, which is twice as large as the crystal's primitive cell and folds its bands.", "In our tests on five chlorides and bromides, the gap in r²SCAN with a U was up to 1.5 eV too narrow.", "r²SCAN+U+rVV10 can choose the wrong magnetic order, or give one to a crystal that really has none.", "Where Cu is beyond divalent, the gap and the moments can be false: r²SCAN with a U gave both to LaCuO₃, whose films are paramagnetic metals (Wang et al., arXiv:2504.07369, 2025)."], "caution": "Some of these results are doubtful; see the notes after them.", "structure": {"cell": {"a": 5.83, "b": 6.333, "c": 8.513, "alpha": 73.73, "beta": 76.91, "gamma": 85.37}, "sites": [["Rb", "1a", 0, 0, 0], ["Cu", "2i", 0.5392, 0.5005, 0.7963], ["Mn", "1g", 0, 0.5, 0.5], ["Cl", "2i", 0.1351, 0.5256, 0.764], ["Cl", "2i", 0.2573, 0.7682, 0.3292], ["Cl", "2i", 0.2979, 0.2469, 0.4503], ["Cl", "2i", 0.4696, 0.2452, 0.0514]], "relaxed_in": "r²SCAN+U+rVV10 (U = 3 eV on Cu and 1.7 eV on Mn)", "before_relaxation": {"source": "a calculated one from the Alexandria database", "space_group": "P-1", "cell": {"a": 6.073, "b": 6.938, "c": 8.358, "alpha": 73.64, "beta": 82.36, "gamma": 87.75}, "sites": [["Rb", "1a", 0, 0, 0], ["Cu", "2i", 0.4987, 0.5151, 0.8107], ["Mn", "1g", 0, 0.5, 0.5], ["Cl", "2i", 0.124, 0.4934, 0.7552], ["Cl", "2i", 0.1781, 0.7912, 0.3738], ["Cl", "2i", 0.3116, 0.3175, 0.4345], ["Cl", "2i", 0.4893, 0.2477, 0.0376]]}}, "values": {"formation_energy_eV_per_atom": -1.15, "energy_above_hull_meV_per_atom": 58, "band_gap_eV": 0.6, "gap_is_direct": false, "least_direct_gap_eV": 0.62, "density_g_per_cm3": 3.11, "volume_Å3_per_atom": 24.48, "magnetic_order": "antiferromagnetic", "kind_of_order_is_decided_in_this_method": true, "net_moment_μB_per_formula_unit": 0.0, "dimensions_of_bonding": 3, "is_polar": false, "nearest_neighbours_Å": {"Cu–Cl": 2.29, "Mn–Cl": 2.3, "Rb–Cl": 3.34}, "neighbours": {"Rb": "10 Cl (8 at 3.34 to 3.42 and 2 at 4.00 Å) [2 more Cl at 4.47 Å]", "Cu": "5 Cl at 2.29 to 2.42 Å [CuCl₅ square pyramid]", "Mn": "6 Cl (2 at 2.30, 2 at 2.32 and 2 at 2.59 Å) [MnCl₆ octahedron, uneven bonds, angles 87 to 93°]", "Cl1": "1 Cu at 2.42 Å, 1 Mn at 2.59 Å (Cu–Cl–Mn 125°) and 2 Rb at 3.42 and 4.00 Å", "Cl2": "1 Mn at 2.30 Å, 1 Cu at 2.36 Å (Mn–Cl–Cu 88°) and 1 Rb at 3.39 Å", "Cl3": "1 Cu at 2.31 Å and 1 Mn at 2.32 Å (Cu–Cl–Mn 89°)", "Cl4": "2 Cu at 2.29 and 2.32 Å (95° apart) and 2 Rb at 3.34 and 3.42 Å"}, "shortest_distances_of_other_pairs_Å": {"Cu–Mn": 3.24, "Cu–Cu": 3.39}, "lowest_mixture_of_other_formulas": [{"formula": "CuCl2", "space_group": "C2/m", "share_of_atoms": 0.5, "formation_energy_eV_per_atom": -0.754, "structure_is_from": "the Materials Project"}, {"formula": "Rb2MnCl6", "space_group": "Fm-3m", "share_of_atoms": 0.375, "formation_energy_eV_per_atom": -1.671, "structure_is_from": "the Materials Project"}, {"formula": "MnCl2", "space_group": "R-3m", "share_of_atoms": 0.125, "formation_energy_eV_per_atom": -1.635, "structure_is_from": "the Materials Project"}], "energy_above_that_mixture_meV_per_atom": 58}, "notes_on_the_results": {"notes": ["The crystal's relaxation moved far from the starting structure.", "Through its 5 Cl, Cu shares edges with 1 Cu and 1 Mn, and a corner with 1 Mn. Through its 6 Cl, Mn shares edges with 2 Cu, and corners with 2 Cu. That count leaves out Rb.", "Occupations of the d shells' natural orbitals, out of 1 for each spin, with U = 3 eV on Cu and 1.7 eV on Mn: Cu, majority 1.00 × 3, 0.99 × 2 and minority 1.00 × 3, 0.99, 0.44; Mn, majority 1.00 × 3, 0.99, 0.60 and minority 0.24, 0.16, 0.06, 0.05 × 2.", "The electrons with a U may settle in several states, and this is the lowest that a search found in this cell."]}, "run_times": {"relaxation_and_ground_state": ["The learned potential PET-OMat, first guess at the structure, which DFT may not use (12 atoms): 7 s on 4 vCPUs (Intel Xeon).", "r²SCAN+U+rVV10 single point, 37 runs (spin-polarised): from 7 s (12 atoms, 36 k-points) to 75 s (24 atoms, 72 k-points) on 16 vCPUs, summing to 11 min.", "r²SCAN+U+rVV10 search for the lowest filling of the orbitals, 2 runs (spin-polarised, light settings): 62 s (12 atoms, 12 k-points) and 73 s (24 atoms, 6 k-points) on 4 vCPUs (Intel Xeon).", "r²SCAN+U+rVV10 relaxation, 2 runs (12 atoms, spin-polarised): 20 s (75 k-points, 2 steps) and 2.5 min (60 k-points, 14 steps) on 16 vCPUs (Intel Xeon).", "r²SCAN+U+rVV10 single point with band energies, 2 runs (24 atoms, 72 k-points, spin-polarised): 1.7 min (bands at 53 k-points) and 1.8 min (bands at 139 k-points) on 16 vCPUs.", "Together these used 4.9 vCPU-hours."]}}